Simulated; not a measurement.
{"formula": "MgSc2S4", "space_group": "Fd-3m", "property": "point defect", "of": {"defect": "Mg vacancy"}, "method": {"name": "r²SCAN supercell at one k-point, searched from several starting structures in PBEsol, corrected for its size, and set against HSE06's band edges", "program": "VASP 6.6.1, with our DFT code for the band edges and the permittivity, and pydefect 0.10.1 for the correction", "known_error": "This sort of defect wasn't checked systematically, but donors' levels deeper than 0.1 eV were 0.4 eV from measured ones on average, and anion vacancies' 0.6 eV; formation energies were 0.5 eV off for Schottky and Frenkel pairs, nearly all in halides, and a like calculation of neutral oxygen vacancies was 0.8 eV off."}, "notes": ["At a charge of 0 or above, the vacancy's holes can bond the anions around it in many ways. So further starting structures brought those anions together, or moved one towards the empty site. The most promising new structures, if any, were also relaxed in r²SCAN, and count where it finds them clearly lower. A still lower one isn't ruled out.", "The remaining notes are on the crystal's structure and ground state.", "The gap in r²SCAN is typically 20 to 30% too narrow, by our tests."], "caution": "Some of these results are doubtful; see the notes after them.", "values": {"host_band_gap_eV": 2.63, "stable_charges": null, "transition_levels": [{"charges": "0/-2", "above_valence_band_eV": null, "below_conduction_band_eV": null}], "formation_energy_with_fermi_level_at_valence_band_top_eV": {"+3": 0.64, "+2": 0.81, "0": null, "-2": 3.75}, "formation_energy_with_fermi_level_in_mid_gap_eV": 1.11, "growth_for_these_energies": {"favours_the_defect": "most", "chemical_potentials_from_elements_at_0_K_eV": {"Mg": -3.45}, "in_equilibrium_with": ["elemental S", "solid Sc₂S₃ from the Materials Project"]}, "opposite_growth": {"chemical_potentials_from_elements_at_0_K_eV": {"Mg": -1.15}, "in_equilibrium_with": ["solid MgS from the Materials Project", "solid Sc₃S₄ (structure by analogy)"], "adds_to_formation_energy_eV": 2.3}}, "structure": {"origin_choice": 2, "cell": {"a": 10.663}, "sites": [["Mg", "8a", 0.125, 0.125, 0.125], ["Sc", "16d", 0.5, 0.5, 0.5], ["S", "32e", 0.2577, 0.2577, 0.2577]], "relaxed_in": "r²SCAN", "starting_structure": "a measured one from the Crystallography Open Database"}, "ground_state": {"method": "r²SCAN", "program": "our DFT code", "energy_above_hull_meV_per_atom": 0, "magnetic_order": "none"}, "notes_on_the_results": {"notes": ["Charges from +4 to −2 were calculated, in a supercell of 56 atoms whose images lie 10.7 Å apart. There, at one mean-value k-point, away from Γ, VASP relaxed 42 defect structures with PBEsol, and then, with r²SCAN, the best at each charge that the defect held. A relaxation stops, often at its first step in the second functional, once it is predicted to gain under 4 meV more in the first or 8 meV in the second, and that gain is counted. One that runs out of steps may have up to 50 meV left. The size correction (after Kumagai and Oba) uses a static permittivity of 13.9.", "Aligned by the mean electrostatic potential, HSE06's valence-band top lies 0.35 eV below r²SCAN's, and its conduction-band bottom 0.27 eV above r²SCAN's, whose gap is 2.01 eV with the supercell's settings. Unless it is said below, a deep level stays put while those edges move, so its depth changes by that edge's shift.", "The level (0/−2) isn't given: a further hole may well be held like the one before it, but this method can't show how deeply.", "At a charge of −2, its 4 nearest S (at first 2.45 Å away) move about 0.05 Å outwards. At a charge of +2, one S atom nearby moves 2.3 Å, into the empty site, and then has 2 S at 2.08 Å. At a charge of +3, with one unpaired electron and 61% of the atoms' spin on two S, one S atom nearby moves 2.6 Å, into the empty site, and then has 2 S at 2.06 Å.", "The following capture's numbers are only for information, and aren't settled, since one of its two states is never stable. At a charge of −1 the defect can capture an electron from the conduction-band bottom, which frees 2.04 eV. The atoms then move, by 1.8 amu^½ Å in mass-weighted distance, and give 0.43 eV to phonons, so the emission peaks at 1.60 eV. Of that relaxation, 0.16 eV is the correction for the cell's size, mostly for the ions' polarisation beyond it. The motion and its forces are only those within the cell. By the forces that set off that motion, the phonons' mean energy is 35 meV, and so the Huang–Rhys factor is 12. That makes the band 0.29 eV wide at half its height in the cold, and 0.38 eV at 300 K. The two states' parabolas cross 1.5 eV up, which is the classical barrier to capture without light. Any error in HSE06's gap passes into these energies. This capture is at the level (−1/−2), 0.60 eV above the valence-band top and 2.04 eV below the conduction-band bottom. That isn't among the levels above, since the state at a charge of −1 misses being stable by 0.14 eV where it comes nearest. In that state the hole traps itself. 42% of its orbital is on one S, with 13% in all on two more S nearby. The first S's 3 bonds to Sc, of 2.51 Å, lengthen by 0.08 Å.", "These further numbers aren't settled. By r²SCAN's own states, at +4, +3, +2, +1, 0 and −2, without the trapped one, (+2/−2) lies 0.73 eV above the valence-band top.", "Whether a charge more positive than 0 is stable isn't known, since that turns on an energy that this method can't give.", "These numbers aren't settled, and are only for information. The charges that came out stable are +3, +2 and −2. With the Fermi level at the valence-band top, the formation energy came out at 0.67 eV at a charge of +4, 2.12 eV at +1 and 3.07 eV or less at 0. A bound isn't a run's energy, but that of the next charge with a weakly bound carrier added. Counted from the valence-band top, the runs put the level (+3/+2) at 0.17 eV and the level (+2/−2) at 0.73 eV.", "With the Fermi level at the valence-band top, the formation energy is 3.15 eV at a charge of −1. By these runs that charge is never stable.", "With the Fermi level less than 0.76 eV below the conduction-band bottom its energy is below zero, so it would form until it had pushed the Fermi level back.", "Only the nearest neighbours are listed, so longer bonds may be left out. HSE06 often makes so wide a gap too narrow, by a few tenths of an eV or, in the widest, by over 2 eV, so levels may lie further from one edge or both than is given, and one just inside the true gap may be missed. The edges' error also passes into the formation energies of charged states, and of those with a shallow or localised carrier."]}, "run_times": {"this_property": ["Our DFT code, r²SCAN single point (14 atoms, 3×3×3 k-mesh): 5 s on 4 vCPUs (AMD EPYC).", "Our DFT code, HSE06 single point (14 atoms, 3×3×3 k-mesh): 14 s on 16 vCPUs (AMD EPYC).", "Our DFT code, r²SCAN single point with band energies (14 atoms, 4×4×4 k-mesh, bands at 4 k-points): 10 s on 4 vCPUs (AMD EPYC).", "Our DFT code, r²SCAN DFPT Γ-point phonons, permittivity and Born charges with their ground state (14 atoms, 4×4×4 k-mesh, further k-points of its own for the field's response): 40 s on 16 vCPUs (AMD EPYC).", "pydefect, finite-size charge corrections, 51 runs: 2 to 4 s each on 4 vCPUs, summing to 2.1 min.", "Its runs, timed or not, include those on the perfect crystal, and any on an element, but not those behind its hull of competing phases."]}}